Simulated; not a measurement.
{"formula": "K2LiPSe4", "space_group": "Fddd", "property": "effective masses", "method": {"name": "r²SCAN+rVV10 without spin–orbit coupling or phonons, as the bare bands' conductivity masses, averaged over each edge's carriers at 300 K", "program": "The DFT code and BoltzTraP2 26.3.1", "known_error": "In our tests against HSE06 with spin–orbit coupling, r²SCAN's mean masses were 8% off for the electrons of 12 semiconductors and 13% off for the holes of nine, which were mostly too light."}, "notes": ["A carrier's mass is the harmonic mean over directions.", "The distance to the next band is the least at one k-point, among the states within 0.1 eV of the edge.", "Coordinates of k are in the reciprocal axes of the conventional cell.", "The remaining notes are on the crystal's structure and ground state.", "The gap in r²SCAN+rVV10 is typically 20 to 30% too narrow, by our tests."], "values": {"electron_mass_mₑ": 1.4, "electron_masses_by_direction_mₑ": {"along a": 1.2, "along c": 1.4, "along b": 1.6}, "electron_density_of_states_mass_mₑ": 2.1, "effective_density_of_conduction_states_at_300_K_per_cm3": 7.5e+19, "conduction_bottom_at": "near k = (0.4, 0, 0)", "distance_to_the_next_conduction_band_eV": 0.29, "hole_mass_mₑ": 1.2, "hole_masses_by_direction_mₑ": {"along b": 0.73, "along a": 1.1, "along c": 3.6}, "hole_density_of_states_mass_mₑ": 2.0, "effective_density_of_valence_states_at_300_K_per_cm3": 6.9e+19, "valence_top_at": "Γ", "distance_to_the_next_valence_band_eV": 0.0}, "structure": {"origin_choice": 2, "cell": {"a": 5.917, "b": 13.046, "c": 24.065}, "sites": [["K", "16g", 0.125, 0.125, 0.3077], ["Li", "8a", 0.125, 0.125, 0.125], ["P", "8b", 0.125, 0.125, 0.625], ["Se", "32h", 0.0856, 0.2749, 0.8221]], "relaxed_in": "r²SCAN+rVV10", "starting_structure": "a calculated one from the Alexandria database"}, "ground_state": {"method": "r²SCAN+rVV10", "program": "dft", "energy_above_hull_meV_per_atom": 62, "magnetic_order": "none"}, "run_times": {"this_property": ["r²SCAN+rVV10 single point with band energies, 6 runs (16 atoms, 20 k-points): from 11 s (bands at 25 k-points) to 67 s (bands at 320 k-points) on 16 vCPUs (Intel Xeon), summing to 3.4 min.", "r²SCAN+rVV10 single point with band energies (16 atoms, 20 k-points, bands at 1 k-point): 17 s on 4 vCPUs (Intel Xeon).", "BoltzTraP2, band interpolation and Boltzmann transport (16 atoms, 6 bands, 498 irreducible k-points): 12 s on 4 vCPUs (Intel Xeon).", "Together these used 57 vCPU-minutes."]}}